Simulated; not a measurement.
{"formula": "Ca2InRh3O8", "space_group": "R3m", "property": "electric field gradients and quadrupole couplings", "method": {"name": "r²SCAN", "program": "dft", "known_error": "In our tests on 74 crystals, 83 quadrupole couplings of various elements lay typically 10% from the measured ones, and within 25% four times in five, though small ones can be far off."}, "notes": ["The gradients are for atoms at rest. Vzz is the tensor's principal value of largest size. A coupling is the size of eQVzz/h, for the isotope's tabulated quadrupole moment Q (Stone, IAEA, INDC(NDS)-0833, 2021). A site's number counts its element's sites in the structure's order.", "Spin–orbit coupling is left out, which can move the gradients at and beside In. In our tests it moved some heavy elements' by next to nothing, and Bi's in Bi₂Se₃ by over half.", "The remaining notes are on the crystal's structure and ground state.", "The gap of an oxide of Zn, Cd, In or tetravalent Sn in r²SCAN is often half the real one."], "values": {"sites": {"Ca1": {"Vzz_1e21_V_per_m2": -2.89, "asymmetry": 0.0, "isotope": "43Ca", "quadrupole_coupling_size_MHz": 2.85, "highest_NQR_line_MHz": 0.611}, "Ca2": {"Vzz_1e21_V_per_m2": -0.96, "asymmetry": 0.0, "isotope": "43Ca", "quadrupole_coupling_size_MHz": 0.943, "highest_NQR_line_MHz": 0.202}, "In": {"Vzz_1e21_V_per_m2": 7.21, "asymmetry": 0.0, "Vzz_axis": "along c (towards a neighbouring O)", "isotope": "115In", "quadrupole_coupling_size_MHz": 135, "highest_NQR_line_MHz": 22.4}, "Rh": {"Vzz_1e21_V_per_m2": 8.54, "asymmetry": 0.32}, "O1": {"Vzz_1e21_V_per_m2": -6.19, "asymmetry": 0.0, "isotope": "17O", "quadrupole_coupling_size_MHz": 3.83, "highest_NQR_line_MHz": 1.15}, "O2": {"Vzz_1e21_V_per_m2": 2.36, "asymmetry": 0.0, "isotope": "17O", "quadrupole_coupling_size_MHz": 1.46, "highest_NQR_line_MHz": 0.438}, "O3": {"Vzz_1e21_V_per_m2": -10.9, "asymmetry": 0.6, "isotope": "17O", "quadrupole_coupling_size_MHz": 6.77, "highest_NQR_line_MHz": 1.91}, "O4": {"Vzz_1e21_V_per_m2": -10.3, "asymmetry": 0.36, "isotope": "17O", "quadrupole_coupling_size_MHz": 6.39, "highest_NQR_line_MHz": 1.87}}}, "structure": {"cell": {"a": 6.359, "c": 15.287}, "sites": [["Ca", "3a", 0, 0, 0], ["Ca", "3a", 0, 0, 0.3796], ["In", "3a", 0, 0, 0.6161], ["Rh", "9b", 0.1694, 0.8306, 0.833], ["O", "3a", 0, 0, 0.2308], ["O", "3a", 0, 0, 0.7627], ["O", "9b", 0.1519, 0.8481, 0.1], ["O", "9b", 0.1764, 0.8236, 0.571]], "relaxed_in": "r²SCAN", "starting_structure": "a calculated one from the Alexandria database"}, "ground_state": {"method": "r²SCAN", "program": "dft", "energy_above_hull_meV_per_atom": 114, "magnetic_order": "none"}, "notes_on_the_results": {"notes": ["By Löwdin's projections, In's p orbital along the axis of Vzz holds 0.39 electrons, and the two across it 0.38 each on average. These counts move charge from anions to cations, so they compare only between sites with like neighbours, and to about 0.03 electron. In our tests an imbalance of under 0.2 electron followed the gradient poorly."]}, "run_times": {"this_property": ["r²SCAN single point with electric field gradients (14 atoms, 6×6×6 k-mesh): 15 s on 4 vCPUs (AMD EPYC).", "r²SCAN single point (14 atoms, 6×6×6 k-mesh): 23 s on 4 vCPUs (AMD EPYC).", "Together these used 2.5 vCPU-minutes."]}}